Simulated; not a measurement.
{"formula": "Sc4TiSb5", "space_group": "I4/mmm", "property": "magnetic ground state among collinear orders", "method": {"name": "r²SCAN", "program": "dft", "known_error": "On metals with no moment on V to Ni or in an f shell in our tests, it told rightly whether a magnet has a net moment or is an antiferromagnet in 4 of 7, gave moments to 7 of 18 that have no magnetic order, and made weak magnets' moments several times too large. Its competing phases and elements may have used any of our builds. Put on one zero, their energies agreed within 0.13 meV per atom in nine of ten, but about one magnetic run in fifty ended in another state."}, "notes": ["The moments are spins alone, and a site's is that within a sphere whose radius is about 0.4 of its atom's shortest bond.", "The values with spin–orbit coupling rest on a further run, with no atom moved and the spins started along c. All the others leave it out.", "r²SCAN can give a metal moments that are too large, or that the real one lacks, and can choose the wrong order."], "caution": "Some of these results are doubtful; see the notes after them.", "values": {"magnetic_order": "antiferromagnetic", "kind_of_order_is_decided_in_this_method": true, "net_moment_μB_per_formula_unit": 0.0, "site_moments_μB": {"Ti": [0.56, -0.56]}, "with_spin_orbit": {"sizes_of_spin_moments_μB": {"Ti": 0.6}}, "without_it_on_the_same_k_points": {"sizes_of_spin_moments_μB": {"Ti": 0.58}}, "list_of_orders": [{"order": "the ground state's order (spins opposed in half of the Ti–Ti pairs at 4.12 Å and half at 14.86 Å)", "energy_meV_per_magnetic_atom": -12.4}, {"order": "parallel spins", "energy_meV_per_magnetic_atom": 0}, {"order": "spins opposed in none of the Ti–Ti pairs at 4.12 Å and all at 14.86 Å", "energy_meV_per_magnetic_atom": 2.9}, {"order": "spins opposed in all of the Ti–Ti pairs at 4.12 Å and half at 14.86 Å (0.4 μB on Ti)", "energy_meV_per_magnetic_atom": 14.5}]}, "structure": {"cell": {"a": 4.121, "c": 29.087}, "sites": [["Sc", "4e", 0, 0, 0.1986], ["Sc", "4e", 0, 0, 0.4006], ["Ti", "2a", 0, 0, 0], ["Sb", "2b", 0, 0, 0.5], ["Sb", "4e", 0, 0, 0.0969], ["Sb", "4e", 0, 0, 0.3]], "relaxed_in": "r²SCAN", "starting_structure": "a calculated one from the Alexandria database"}, "ground_state": {"method": "r²SCAN", "program": "dft", "energy_above_hull_meV_per_atom": 48}, "notes_on_the_results": {"notes": ["By their coarse meshes of k-points, the list's energies can be several meV off.", "Spins are opposed in half of the Ti–Ti pairs at 4.12 Å and in all at 5.83 Å. The spins form alternating (101) layers, 4.1 Å apart.", "This is the lowest state found from five collinear starts. The list's distances and energies, per Ti, are from rougher runs with fewer k-points, on the structure relaxed from parallel spins. With the two compared states relaxed and with the full k-points, this state lies 8.3 meV per Ti below parallel spins. The list leaves out the state without moments, which lies at +17.1."]}}